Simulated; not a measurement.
{"formula": "GdYW2Si2C", "space_group": "Cm", "property": "electric field gradients and quadrupole couplings", "method": {"name": "r²SCAN", "program": "dft", "known_error": "In our tests on 74 crystals, none a known magnet or with a U, 83 quadrupole couplings lay typically 10% from the measured ones, but small ones can be far off, and in four salts with nearly degenerate d orbitals Fe's Mössbauer splittings were mostly 1.6 to 3 times too large."}, "notes": ["The gradients are for atoms at rest. Vzz is the tensor's principal value of largest size. A coupling is the size of eQVzz/h, for the isotope's tabulated quadrupole moment Q (Stone, IAEA, INDC(NDS)-0833, 2021). A site's number counts its element's sites in the structure's order.", "Spin–orbit coupling is left out, which can move the gradients at and beside Gd and W. In our tests it moved some heavy elements' by next to nothing, and Bi's in Bi₂Se₃ by over half.", "The gradient at Gd is less sure than the known error says: in our tests on three metals, Gd's was 0.4 to 1.6 times the measured one.", "We haven't compared a gradient at W1 and W2 with measurement, so the known error doesn't cover it.", "The gradients are those of the magnetic state, whose order, uneven filling of the orbitals or slight distortion can give a site a gradient or an asymmetry that the structure's symmetry forbids. Where it makes a site's atoms differ, the largest is given. An NQR line leaves out the hyperfine field of that order, which would split it.", "The remaining notes are on the crystal's structure and ground state.", "r²SCAN can choose the wrong magnetic order in a metal."], "caution": "The crystal's structure or ground state is in some doubt; see the notes after the results.", "values": {"sites": {"Gd": {"Vzz_1e21_V_per_m2": 4.37, "asymmetry": 0.2, "Vzz_axis": "at 68° to its shortest bond (to C)", "isotope": "155Gd", "quadrupole_coupling_size_MHz": 134, "highest_NQR_line_MHz": 67.5}, "Y": {"Vzz_1e21_V_per_m2": 2.14, "asymmetry": 0.1}, "W1": {"Vzz_1e21_V_per_m2": -27.8, "asymmetry": 0.31}, "W2": {"Vzz_1e21_V_per_m2": -26.7, "asymmetry": 0.35}, "Si1": {"Vzz_1e21_V_per_m2": 2.6, "asymmetry": 0.59}, "Si2": {"Vzz_1e21_V_per_m2": 2.46, "asymmetry": 0.64}, "C": {"Vzz_1e21_V_per_m2": -3.32, "asymmetry": 0.51}}}, "structure": {"cell": {"a": 11.053, "b": 3.855, "c": 7.144, "beta": 125.43}, "sites": [["Gd", "2a", 0, 0, 0], ["Y", "2a", 0.1511, 0, 0.5958], ["W", "2a", 0.3686, 0, 0.2164], ["W", "2a", 0.7834, 0, 0.3816], ["Si", "2a", 0.4431, 0, 0.6337], ["Si", "2a", 0.7082, 0, 0.963], ["C", "2a", 0.5764, 0, 0.3005]], "relaxed_in": "r²SCAN", "starting_structure": "a calculated one from the Open Quantum Materials Database"}, "ground_state": {"method": "r²SCAN", "program": "dft", "energy_above_hull_meV_per_atom": 0, "magnetic_order": "antiferromagnetic", "kind_of_order_is_decided_in_this_method": false}, "notes_on_the_results": {"notes": ["At Y, W1, W2, Si1, Si2 and C, a coarser mesh of k-points may change the gradient by up to a quarter, or by 0.04 × 10²¹ V/m² where it is small.", "The remaining notes are on the crystal's structure and ground state.", "The magnetic order is undecided, since the lowest states are too close to rank with confidence."]}, "run_times": {"this_property": ["r²SCAN single point with electric field gradients, 2 runs (14 atoms, spin-polarised): 2.4 min (360 k-points) and 3.6 min (756 k-points) on 16 vCPUs (Intel Xeon)."]}}